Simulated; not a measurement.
{"formula": "C10H10O7", "space_group": "P-1", "property": "relaxed structure and formation energy", "method": {"name": "r²SCAN+rVV10", "program": "dft", "known_error": "On molecular and organic crystals with hydrogen in our tests, none with a Hubbard U, it put 14 formation energies 0.1 eV per atom below their measured enthalpies, and made volumes 5% too small, on average. Its competing phases and elements may have used any of our builds. Put on one zero, their energies agreed within 0.13 meV per atom in nine of ten, but about one magnetic run in fifty ended in another state."}, "notes": ["The hull is built from a list of measured and predicted phases of these elements, in the same method. Most of those were relaxed by a learned potential and then loosely by DFT, which in a few left the potential's cell as it was.", "The formation energy leaves out zero-point energy, which matters with so much hydrogen.", "The cohesive energy is relative to free atoms, and not to free molecules.", "An organic compound can lie far above the hull and still keep, since its bonds change only over high barriers.", "The groups are judged by their atoms' distances, and leave out bonds to metals.", "A label such as C1 counts that element's sites, in the structure's order.", "The formation energy is relative to graphite, H₂ molecules and O₂ molecules.", "Our list of phases has no other structure of this formula, so none was compared.", "In a crystal of molecules, the gap in r²SCAN+rVV10 was typically 35 to 45% narrower than by G₀W₀ in our tests."], "structure": {"cell": {"a": 7.539, "b": 8.852, "c": 8.822, "alpha": 113.43, "beta": 108.89, "gamma": 95.63}, "sites": [["C", "2i", 0.005, 0.3053, 0.3101], ["C", "2i", 0.0553, 0.6109, 0.7948], ["C", "2i", 0.0593, 0.546, 0.2504], ["C", "2i", 0.1798, 0.3811, 0.4609], ["C", "2i", 0.1833, 0.146, 0.9284], ["C", "2i", 0.2331, 0.6219, 0.4023], ["C", "2i", 0.2492, 0.6845, 0.9467], ["C", "2i", 0.2485, 0.3036, 0.5834], ["C", "2i", 0.293, 0.5397, 0.5077], ["C", "2i", 0.3485, 0.7911, 0.4499], ["H", "2i", 0.0124, 0.6121, 0.1707], ["H", "2i", 0.0268, 0.1202, 0.8578], ["H", "2i", 0.0876, 0.8146, 0.7229], ["H", "2i", 0.1884, 0.1234, 0.6412], ["H", "2i", 0.2128, 0.0864, 0.0181], ["H", "2i", 0.2465, 0.284, 0.0071], ["H", "2i", 0.4016, 0.0987, 0.8579], ["H", "2i", 0.4249, 0.6283, 0.1199], ["H", "2i", 0.4254, 0.5992, 0.6284], ["H", "2i", 0.4226, 0.0295, 0.3802], ["O", "2i", 0.1326, 0.161, 0.5431], ["O", "2i", 0.2601, 0.0736, 0.7945], ["O", "2i", 0.2954, 0.5811, 0.0178], ["O", "2i", 0.3001, 0.8605, 0.3519], ["O", "2i", 0.3534, 0.8242, 0.9955], ["O", "2i", 0.4047, 0.3745, 0.7142], ["O", "2i", 0.497, 0.1417, 0.3987]], "relaxed_in": "r²SCAN+rVV10", "before_relaxation": {"source": "a measured one from the Crystallography Open Database", "space_group": "P-1", "cell": {"a": 7.877, "b": 8.956, "c": 8.963, "alpha": 111.93, "beta": 110.58, "gamma": 96.72}, "sites": [["C", "2i", 0.0076, 0.3121, 0.319], ["C", "2i", 0.0526, 0.605, 0.7862], ["C", "2i", 0.0612, 0.5492, 0.2565], ["C", "2i", 0.1826, 0.3856, 0.4667], ["C", "2i", 0.1921, 0.1447, 0.9357], ["C", "2i", 0.2351, 0.623, 0.406], ["C", "2i", 0.2452, 0.679, 0.9385], ["C", "2i", 0.2528, 0.3066, 0.5881], ["C", "2i", 0.2959, 0.5411, 0.511], ["C", "2i", 0.3498, 0.7907, 0.4511], ["H", "2i", 0.0206, 0.6043, 0.1837], ["H", "2i", 0.0547, 0.1233, 0.8773], ["H", "2i", 0.07, 0.7933, 0.71], ["H", "2i", 0.1815, 0.135, 0.6272], ["H", "2i", 0.2219, 0.0903, 0.0146], ["H", "2i", 0.2525, 0.266, 0.0056], ["H", "2i", 0.3791, 0.0999, 0.8534], ["H", "2i", 0.3982, 0.6209, 0.0946], ["H", "2i", 0.4145, 0.5912, 0.6127], ["H", "2i", 0.4353, 0.0515, 0.3857], ["O", "2i", 0.135, 0.1685, 0.5499], ["O", "2i", 0.2608, 0.0783, 0.8036], ["O", "2i", 0.2883, 0.5772, 0.0118], ["O", "2i", 0.3, 0.8589, 0.3532], ["O", "2i", 0.3486, 0.8146, 0.9856], ["O", "2i", 0.4092, 0.3716, 0.7135], ["O", "2i", 0.4957, 0.143, 0.3995]]}}, "values": {"formation_energy_eV_per_atom": -0.595, "energy_above_hull_meV_per_atom": 152, "cohesive_energy_eV_per_atom": 5.05, "band_gap_eV": 3.72, "gap_is_direct": false, "least_direct_gap_eV": 3.77, "density_g_per_cm3": 1.63, "volume_Å3_per_atom": 9.14, "magnetic_order": "none", "covalent_groups_of_non_metals_per_formula_unit": {"C9H6O6": 1, "CH4O": 1}, "dimensions_of_bonding": 0, "is_polar": false, "nearest_neighbours_Å": {"H–O": 0.98, "C–H": 1.08, "C–O": 1.22, "C–C": 1.39}, "neighbours": {"C1, C3 and C9": "1 H at 1.08 Å and 2 C at 1.39 to 1.40 Å (C–C–C 119 to 120°)", "C2, C4 and C6": "3 C at 1.39 to 1.49 Å", "C5": "3 H at 1.09 Å and 1 O at 1.43 Å", "C7, C8 and C10": "2 O at 1.22 to 1.32 Å (124 to 125° apart) and 1 C at 1.48 to 1.49 Å", "H1, H2, H3, H5, H6 and H9": "1 C at 1.08 to 1.09 Å", "H4, H7, H8 and H10": "1 O at 0.98 to 1.03 Å, facing 1 O at 1.54 to 1.75 Å (O–H···O 154 to 177°)", "O1, O2, O3 and O7": "1 H at 0.98 to 1.03 Å and 1 C at 1.31 to 1.43 Å", "O4, O5 and O6": "1 C at 1.22 to 1.23 Å"}, "lowest_mixture_of_other_formulas": [{"formula": "H2O", "space_group": "R-3", "share_of_atoms": 0.556, "formation_energy_eV_per_atom": -1.067, "structure_is_from": "the Materials Project"}, {"formula": "C", "share_of_atoms": 0.333}, {"formula": "CO2", "space_group": "Pa-3", "share_of_atoms": 0.111, "formation_energy_eV_per_atom": -1.384, "structure_is_from": "the Materials Project"}], "energy_above_that_mixture_meV_per_atom": 152}, "measured": ["Measured at 160 K: a = 7.877 Å, b = 8.956 Å, c = 8.963 Å, α = 111.93°, β = 110.58° and γ = 96.72° (Dale et al., Chemical communications (Cambridge, England), 2004; COD 7102655). The relaxed volume is 6.2% smaller. In the measured cell, the relaxed fractional coordinates put every atom but H within 0.09 Å of its measured place, and every H within 0.23 Å. A measured place of H is often rough, above all where it was found with X-rays, which hardly see H and put it too near the atom that it is bonded to."], "notes_on_the_results": {"notes": ["DFT reaches this structure both by itself and after a learned potential has taken the relaxation's first steps. No distortion of lower symmetry was looked for, except any that an order of spins or orbitals brings, so the crystal may be unstable against one.", "Its volume ends 6% smaller than in the measured structure from which it began. The calculation leaves out thermal and zero-point expansion.", "The strongest bonds, judged by their lengths, form separate C₉H₆O₆ and CH₄O groups, and the shortest contact between those is H–O at 1.54 Å. Between atoms other than H it is O–O at 2.55 Å.", "No moments survive from a start with parallel spins.", "The band gap is indirect, from a point near k = (−0.5, 0.46, 0.33) to the zone-boundary point k = (0, 0.5, 0). The least direct gap lies at the zone-boundary point k = (0, 0.5, 0). Here k is in the reciprocal axes of the conventional cell."]}, "run_times": {"relaxation_and_ground_state": ["The learned potential PET-MAD, first guess at the structure, which DFT may not use (54 atoms): 26 s on 4 vCPUs (Intel Xeon).", "r²SCAN+rVV10 single point, 2 runs (54 atoms, 3×3×3 k-mesh, spin-polarised): 14 to 30 s each on 16 vCPUs (Intel Xeon).", "r²SCAN+rVV10 relaxation, 4 runs (54 atoms): from 11 s (12 k-points, 11 steps) to 78 s (3×3×3 k-mesh, 15 steps) on 16 vCPUs, summing to 2.4 min.", "r²SCAN+rVV10 single point with band energies, 2 runs (54 atoms, 3×3×3 k-mesh): 12 s (bands at 22 k-points) and 68 s (bands at 107 k-points) on 16 vCPUs (Intel Xeon).", "Together these used 73 vCPU-minutes."]}}